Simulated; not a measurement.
{"formula": "BiSnSbO6", "space_group": "P312", "property": "point defect", "of": {"defect": "Zr on Bi's site"}, "method": {"name": "HSE06 supercell at one k-point, with the atoms held where r²SCAN left them after a search in PBEsol, and corrected for its size", "program": "VASP 6.6.1, with our DFT code for the band gap and the permittivities, and pydefect 0.10.1 for the correction"}, "notes": ["Charges from +1 to −1 were calculated, in a supercell of 72 atoms whose images lie 9.9 Å apart. There, at one mean-value k-point, away from Γ, VASP relaxed nine defect structures with PBEsol, and then, with r²SCAN, the best at each charge that the defect held. A relaxation stops, often at its first step in the second functional, once it is predicted to gain under 4 meV more in the first or 8 meV in the second, and that gain is counted. One that runs out of steps may have up to 50 meV left. The size correction (after Kumagai and Oba) uses a static permittivity of 23 to 25 by axis.", "Where Zr has a partly filled d or f shell, its levels are less sure, since its structures and spins come from semilocal functionals, and a hybrid too can misplace such a shell.", "Each charge's spin was chosen at a k-point that splits degenerate levels, and in PBEsol unless another came close there, so a higher one may be the true one. Only the nearest neighbours are listed, so longer bonds may be left out.", "In such a compound of Bi, HSE06's gap may be too wide as well as too narrow, and the levels' depths err with it.", "The remaining notes are on the crystal's structure and ground state.", "With spin–orbit coupling a gap in r²SCAN is usually too narrow, so it needn't be nearer the real one than the gap without."], "caution": "Some of these results are doubtful; see the notes after them.", "structure": {"cell": {"a": 5.357, "c": 4.965}, "sites": [["Bi", "1a", 0, 0, 0], ["Sn", "1d", "1/3", "2/3", 0.5], ["Sb", "1f", "2/3", "1/3", 0.5], ["O", "6l", 0.3697, 0.01, 0.2791]], "relaxed_in": "r²SCAN", "starting_structure": "a calculated one, made by putting other elements into a structure from the Materials Project or the Crystallography Open Database and relaxing it with the learned potential PET-OMat"}, "values": {"host_band_gap_eV": 3.45, "stable_charges": null, "transition_levels": [{"charges": "+1/-1", "above_valence_band_eV": null, "below_conduction_band_eV": null}]}, "ground_state": {"method": "r²SCAN", "program": "our DFT code", "energy_above_hull_meV_per_atom": 30, "magnetic_order": "none"}, "notes_on_the_results": {"notes": ["VASP then ran HSE06 on four of the defect's structures and on the perfect cell, with the atoms held. Those are the states that were stable in r²SCAN or might become so, with any other spin that lay lowest in PBEsol but that neither of the two could hold, and the hybrid hasn't tested any other charge. The valence-band top is the perfect cell's highest level, moved by r²SCAN's step from its k-point to the true top, and the gap of 3.4 eV is HSE06's by our DFT code. These values leave out spin–orbit coupling, which narrows the ground state's gap by 0.39 eV.", "As the Fermi level rises through the gap, the defect's charge seems to go from +1 to −1. (+1/−1) isn't settled: at a charge of 0, the study in r²SCAN, with self-interaction taken out, traps its electron, and the hybrid binds it less than that study does, and by under 0.6 eV if at all, on a structure from that study. Whatever that state's energy, the charges +1 and −1 cross 2.88 eV above the valence-band top and 0.57 eV below the conduction-band bottom, so the donor level is at least that deep. The charge of −1 may not be stable at all, since the state at a charge of 0 may lie lower.", "Counting from the valence-band top, the study from r²SCAN's energies, in the same gap, has (+1/0) at 2.88 eV; (0/−1) at 2.89 eV. That study's energy at a charge of 0 isn't plain r²SCAN's, whose self-interaction tends to spread a carrier. The trapped electron's energy is taken from its orbital, as calculated in the same structure without that carrier. Not all of that study's levels are settled.", "At a charge of +1, it has 6 O at 2.20 Å, where Bi had 6 O at 2.40 Å. At a charge of −1, it has 6 O at 1.91 to 2.28 Å, where Bi had 6 O at 2.40 Å.", "With self-interaction taken out, the study in r²SCAN traps an electron 0.57 eV from the conduction-band bottom, at a charge of 0. Methods can differ by half an eV or more on such a carrier, even on one structure.", "These further numbers aren't settled. A state at a charge of 0 isn't counted, since a carrier is bound less than in r²SCAN with its self-interaction taken out. If it is counted, then by HSE06's own states, at +1, 0 and −1, the metastable (+1/0) lies 0.10 eV below the conduction-band bottom.", "Another form of this crystal is 1 meV per atom lower, so this one may be unstable to a distortion that this supercell can't hold.", "The remaining notes are on the crystal's structure and ground state.", "Without spin–orbit coupling, a wide gap in r²SCAN of an oxide of Bi is typically within about 10% of the measured edge of absorption."], "on_the_method": {"known_error": "Twenty donors' levels were 0.13 eV from measured ones on average, but the eight deeper than 0.1 eV were 0.3 off and the worst 1.2."}}, "run_times": {"this_property": ["Our DFT code, r²SCAN single point (9 atoms, 96 k-points): 7 s on 4 vCPUs (AMD EPYC).", "Our DFT code, HSE06 single point with band energies (9 atoms, 96 k-points, bands at 2 k-points): 46 s on 16 vCPUs (Intel Xeon).", "Our DFT code, r²SCAN single point with band energies (9 atoms, 150 k-points, bands at 4 k-points): 14 s on 4 vCPUs (Intel Xeon).", "Our DFT code, r²SCAN DFPT Γ-point phonons, permittivity and Born charges with their ground state (9 atoms, 96 k-points, further k-points of its own for the field's response): 39 s on 16 vCPUs (Intel Xeon).", "pydefect, finite-size charge corrections, 14 runs: 2 to 4 s each on 4 vCPUs (AMD EPYC), summing to 42 s.", "Its runs, timed or not, include those on the perfect crystal, and the semilocal search for the defect's structures."]}}